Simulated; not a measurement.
{"formula": "MgB9N", "space_group": "R-3m", "property": "elastic stiffness", "method": {"name": "r²SCAN, from the stresses under strains of about 1% with the atoms relaxed, at 0 K", "program": "dft", "known_error": "In our tests of r²SCAN on semiconductors and insulators without moments, the bulk modulus was typically 6% from the measured one (167 crystals), and the shear modulus 4%, mostly too high (57)."}, "notes": ["The constants are the independent ones, in Voigt's notation, with x along a and y in the plane of a and b.", "The first three moduli are a polycrystal's, as Hill's means of Reuss's and Voigt's bounds, and they give the sound speeds and the Debye temperature. The hydrostatic bulk modulus is a single crystal's, in the limit of zero pressure. The minimum conductivity is Cahill's estimate of what vibrations alone would carry in the same solid fully disordered, at high temperature, and isn't the crystal's.", "An elastically stable crystal can still have unstable vibrations.", "The remaining notes are on the crystal's structure and ground state.", "The gap in r²SCAN is typically 20 to 30% too narrow, by our tests."], "structure": {"cell": {"a": 5.478, "c": 19.987}, "sites": [["Mg", "6c", 0, 0, 0.1959], ["B", "18h", 0.1059, 0.8941, 0.5361], ["B", "18h", 0.1078, 0.8922, 0.0676], ["B", "18h", 0.1562, 0.8438, 0.6827], ["N", "6c", 0, 0, 0.3004]], "relaxed_in": "r²SCAN", "starting_structure": "a measured one from the Crystallography Open Database"}, "values": {"bulk_modulus_GPa": 216, "shear_modulus_GPa": 179, "young_modulus_GPa": 421, "poisson_ratio": 0.18, "elastically_stable": true, "elastic_constants_GPa": {"C11": 487, "C12": 92.4, "C13": 101, "C33": 393, "C44": 178, "C14": -33.0}, "density_g_per_cm3": 2.6, "hydrostatic_bulk_modulus_GPa": 215, "bulk_modulus_bounds_GPa": [215, 217], "shear_modulus_bounds_GPa": [176, 182], "universal_anisotropy_index": 0.17, "bulk_over_shear_modulus": 1.21, "young_moduli_along_x_y_z_GPa": [443, 443, 358], "linear_compressibilities_along_x_y_z_per_TPa": [1.41, 1.41, 1.82], "longitudinal_sound_speed_km_per_s": 13.2, "transverse_sound_speed_km_per_s": 8.3, "mean_sound_speed_km_per_s": 9.14, "debye_temperature_K": 1368, "minimum_lattice_thermal_conductivity_W_per_m_K": 4.2}, "measured": ["Measured: density 2.57 g/cm³ (trigonal, X-ray density from lattice parameters)."], "ground_state": {"method": "r²SCAN", "program": "dft", "energy_above_hull_meV_per_atom": 0, "magnetic_order": "none"}, "run_times": {"this_property": ["r²SCAN relaxation in a fixed cell for the elastic constants, 5 runs (22 atoms, 128 k-points): from 6 s (3 steps) to 32 s (6 steps) on 16 vCPUs, summing to 90 s."]}}